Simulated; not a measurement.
{"material": "amorphous Al₆₁B₃₃Si₆ oxynitride with 39% N", "family": "silicate glasses and oxynitrides", "design": {"base": "Al", "second": "Si", "second_percent": 6, "third": "B", "third_percent": 33, "fourth": null, "fourth_percent": 0, "nitrogen": 39}, "nominal_atomic_percent": {"Al": 26.75, "B": 14.47, "N": 21.9, "O": 34.25, "Si": 2.63}, "method": "One cell of this glass, which learned potentials quenched from the melt and DFT then relaxed. One cell's values scatter about the glass's. Springs kept the hot anions from pairing. So fast a quench leaves more disorder than a real glass has, and the composition may really crystallise or unmix. VASP then calculated the cells in r²SCAN+rVV10 at one k-point, without spin. A cell counts as relaxed if no force is over 0.15 eV/Å. A learned potential proposes how the ions follow a strain or a field, and directions in which it slides are pinned. That can leave one cell's modulus a fifth too high. The moduli are Voigt's averages, an upper bound. Neighbours are counted within 1.32 times the cation's usual distance to its three nearest anions, and their means are over the cations. The mean bond length averages each kind of bond's median. The formation energy is from the elements' crystals and molecules, whose runs had their own cutoff and k-meshes, with no correction. The electrons' responses are plain r²SCAN's. The spectrum is of independent electrons on a finer mesh, with the empty bands raised by HSE06's shift. Tauc's line is fitted where α is 30,000 to 200,000 per cm, and no gap is given where it ends well below the cells' lowest transitions. The index is at 633 nm, from ε∞ in a finite field, with that spectrum's dispersion.", "check_against_measurements": {"summary": "Against measurements on dense films and bulk glasses of oxides and oxynitrides, this method's mean error, and its root-mean-square error in a change, were: density 1% low and 5% (45 cases); Young's modulus 18% low and 21% (29 cases); index 1% high and 3% (34 cases); dielectric constant κ 3% low and 37% (76 cases); Tauc gap 13% low and 23% (31 cases, and 1 with no value). Over amorphous materials of all sorts, they were 1% high and 2% for 50 bond lengths, and 1% high and 13% for 53 coordination numbers. No formation energy or thermal conductivity was compared.", "properties": {"density": {"bar": "met", "least_change_taken_as_resolved": "12%"}, "Young's modulus": {"bar": "missed, with an error in a change of 21% (23% among films), against a bar of 11% and 64% for predicting no change", "least_change_taken_as_resolved": "26%"}, "refractive index": {"bar": "missed, with an error in a change of 4.1% among films, against a bar of 3.5% and 19% for predicting no change", "least_change_taken_as_resolved": "7%"}, "dielectric constant κ": {"bar": "missed, with an error in a change of 37% (45% among films), against a bar of 15% and 90% for predicting no change", "least_change_taken_as_resolved": "57%"}, "Tauc gap": {"bar": "missed, with an error in a change of 23%, against a bar of 9% and 39% for predicting no change", "least_change_taken_as_resolved": "26%"}, "mean bond length": {"bar": "missed, with an error in a change of 2.7% among films, against a bar of 2% and 22% for predicting no change", "least_change_taken_as_resolved": "4%"}, "mean coordination number": {"bar": "missed, with an error in a change of 13% (15% among films), against a bar of 10% and 69% for predicting no change", "least_change_taken_as_resolved": "17%"}}}, "atoms_in_the_cell": {"Al": 28, "B": 15, "N": 23, "O": 36, "Si": 3}, "density_g_per_cm3": 2.642, "youngs_modulus_gpa": 117.703, "mean_coordination": 3.674, "mean_bond_length_angstrom": 1.703, "formation_energy_ev_per_atom": -2.187, "static_dielectric_constant": 6.971, "refractive_index": 1.755, "tauc_gap_ev": 4.91, "bulk_modulus_gpa": 98.097, "shear_modulus_gpa": 45.27, "electronic_dielectric_constant": 3.013, "hse06_gap_between_levels_at_gamma_ev": 4.058, "failures": [], "structure_from_the_learned_potential": {"cubic_cell_side_angstrom": 10.605, "positions_angstrom": {"Al": [[8.288, 0.366, 6.311], [7.32, 3.255, 9.571], [5.599, 6.05, 10.401], [6.243, 8.718, 6.565], [2.006, 5.437, 3.196], [6.495, 4.63, 2.564], [1.186, 2.841, 8.237], [4.758, 6.183, 4.616], [3.885, 0.034, 5.44], [9.861, 1.129, 2.82], [2.669, 0.151, 8.331], [2.277, 2.182, 3.557], [4.489, 1.862, 10.01], [1.56, 5.792, 0.656], [10.583, 7.54, 2.506], [6.017, 0.999, 7.534], [4.662, 3.009, 4.399], [3.17, 4.487, 9.309], [6.977, 3.555, 6.404], [1.698, 9.791, 3.518], [9.329, 4.572, 7.891], [8.652, 8.431, 4.78], [5.225, 1.893, 2.134], [6.033, 9.654, 0.938], [8.743, 8.12, 0.117], [8.192, 9.871, 8.917], [3.2, 0.242, 1.021], [6.981, 0.444, 3.785]], "B": [[3.507, 3.85, 1.481], [1.686, 8.021, 7.76], [2.594, 6.654, 5.825], [9.671, 7.398, 7.986], [0.125, 4.145, 9.956], [10.42, 0.556, 7.833], [8.073, 6.317, 6.286], [5.495, 7.14, 2.028], [0.252, 3.439, 4.123], [8.31, 5.395, 10.391], [8.536, 4.719, 4.384], [5.593, 8.884, 3.787], [2.275, 8.278, 1.218], [7.743, 2.204, 1.553], [10.31, 9.971, 1.629]], "N": [[9.443, 4.695, 9.811], [2.917, 5.083, 1.662], [7.805, 4.978, 5.612], [2.999, 3.155, 8.035], [3.245, 1.993, 5.138], [1.404, 4.74, 9.802], [2.637, 7.08, 7.107], [6.98, 4.947, 10.113], [9.938, 8.697, 1.261], [7.521, 7.599, 5.84], [5.337, 7.52, 3.391], [2.846, 6.248, 4.598], [5.405, 9.58, 5.037], [3.751, 2.876, 2.537], [7.117, 10.142, 7.502], [9.54, 0.519, 8.969], [4.167, 0.733, 7.233], [4.287, 5.925, 9.142], [8.107, 1.456, 2.716], [8.252, 2.21, 0.225], [9.016, 6.294, 7.362], [5.049, 0.668, 0.832], [10.397, 0.684, 1.099]], "O": [[5.624, 7.881, 0.854], [1.806, 7.454, 0.293], [5.922, 2.089, 8.989], [5.158, 8.203, 7.854], [8.067, 4.933, 3.133], [2.429, 9.815, 5.039], [8.227, 10.166, 4.725], [0.572, 5.92, 2.206], [5.164, 3.222, 6.241], [0.245, 2.669, 9.897], [1.529, 3.907, 3.94], [2.176, 9.135, 8.309], [5.577, 5.805, 1.631], [0.356, 7.717, 7.709], [5.357, 4.601, 3.965], [4.975, 6.151, 6.346], [0.017, 3.611, 7.285], [7.847, 3.523, 7.914], [2.988, 0.863, 9.936], [6.275, 9.684, 2.761], [9.973, 0.206, 6.607], [9.922, 7.609, 4.077], [1.735, 8.284, 2.546], [3.255, 9.159, 0.973], [2.412, 0.586, 2.602], [5.637, 1.601, 3.827], [1.149, 1.041, 7.915], [7.169, 1.74, 6.169], [7.489, 9.484, 10.523], [9.795, 4.126, 4.469], [6.523, 3.045, 1.72], [8.444, 6.523, 0.569], [0.339, 2.073, 3.821], [10.587, 10.126, 3.129], [3.944, 3.443, 0.124], [8.991, 8.238, 8.923]], "Si": [[3.745, 2.41, 6.742], [9.735, 1.471, 10.371], [4.331, 6.822, 7.7]]}}, "structure_relaxed_by_dft": {"cubic_cell_side_angstrom": 10.609, "positions_angstrom": {"Al": [[8.294, 0.364, 6.304], [7.326, 3.267, 9.58], [5.597, 6.068, 10.414], [6.241, 8.722, 6.57], [2.02, 5.452, 3.193], [6.497, 4.626, 2.572], [1.183, 2.837, 8.245], [4.771, 6.187, 4.632], [3.871, 0.02, 5.457], [9.867, 1.135, 2.831], [2.665, 0.152, 8.346], [2.29, 2.176, 3.554], [4.498, 1.859, 10.016], [1.587, 5.8, 0.647], [10.579, 7.535, 2.491], [6.022, 1.013, 7.528], [4.662, 3.005, 4.398], [3.174, 4.48, 9.315], [6.977, 3.554, 6.402], [1.689, 9.789, 3.53], [9.317, 4.565, 7.875], [8.662, 8.437, 4.784], [5.235, 1.901, 2.129], [6.027, 9.657, 0.944], [8.733, 8.127, 0.119], [8.184, 9.875, 8.922], [3.207, 0.239, 1.024], [6.982, 0.449, 3.781]], "B": [[3.513, 3.856, 1.482], [1.683, 8.03, 7.768], [2.591, 6.656, 5.834], [9.664, 7.406, 7.988], [0.119, 4.158, 9.953], [10.426, 0.537, 7.837], [8.073, 6.318, 6.297], [5.501, 7.137, 2.039], [0.268, 3.455, 4.126], [8.31, 5.404, 10.393], [8.548, 4.723, 4.386], [5.584, 8.889, 3.793], [2.283, 8.283, 1.212], [7.753, 2.21, 1.548], [10.313, 9.979, 1.627]], "N": [[9.434, 4.688, 9.803], [2.94, 5.099, 1.658], [7.822, 4.972, 5.618], [2.987, 3.166, 8.027], [3.25, 1.98, 5.141], [1.405, 4.734, 9.812], [2.63, 7.083, 7.123], [6.978, 4.965, 10.109], [9.94, 8.709, 1.255], [7.524, 7.602, 5.845], [5.34, 7.52, 3.399], [2.851, 6.265, 4.601], [5.394, 9.584, 5.043], [3.755, 2.879, 2.536], [7.115, 10.151, 7.499], [9.548, 0.51, 8.973], [4.164, 0.732, 7.247], [4.282, 5.927, 9.156], [8.109, 1.463, 2.715], [8.258, 2.211, 0.218], [9.016, 6.296, 7.369], [5.055, 0.671, 0.826], [10.409, 0.69, 1.104]], "O": [[5.63, 7.878, 0.855], [1.807, 7.464, 0.28], [5.925, 2.087, 8.989], [5.155, 8.207, 7.86], [8.073, 4.927, 3.136], [2.421, 9.795, 5.055], [8.216, 10.163, 4.721], [0.585, 5.923, 2.186], [5.166, 3.212, 6.258], [0.242, 2.663, 9.892], [1.55, 3.914, 3.925], [2.172, 9.14, 8.328], [5.588, 5.802, 1.639], [0.345, 7.735, 7.713], [5.357, 4.6, 3.976], [4.972, 6.143, 6.363], [0.013, 3.609, 7.289], [7.844, 3.521, 7.916], [2.99, 0.864, 9.947], [6.269, 9.694, 2.763], [9.977, 0.172, 6.609], [9.919, 7.601, 4.068], [1.723, 8.294, 2.539], [3.276, 9.159, 0.981], [2.426, 0.574, 2.614], [5.641, 1.606, 3.822], [1.151, 1.041, 7.913], [7.183, 1.745, 6.161], [7.486, 9.492, 10.532], [9.819, 4.15, 4.466], [6.524, 3.057, 1.709], [8.464, 6.526, 0.584], [0.349, 2.083, 3.824], [10.59, 10.136, 3.139], [3.95, 3.442, 0.112], [8.977, 8.239, 8.93]], "Si": [[3.738, 2.405, 6.746], [9.742, 1.468, 10.372], [4.326, 6.822, 7.716]]}}, "run_times": ["melt and quench on the learned potential PET-MAD-S 1.6 (with VASP's single points, to correct its pressure), 6 runs (100 to 105 atoms): 6,500 to 7,414 s each on 4 vCPUs (AMD EPYC).", "r²SCAN+rVV10 relaxation in VASP, 6 runs (100 to 105 atoms): 225 to 453 s each on 16 vCPUs (AMD EPYC, Intel Xeon).", "r²SCAN response to a field in VASP, 4 runs (100 to 105 atoms): 790 to 2,144 s each on 16 vCPUs (AMD EPYC).", "r²SCAN+rVV10 force constants in VASP, 4 runs (100 to 105 atoms): 461 to 1,754 s each on 16 vCPUs (AMD EPYC, Intel Xeon).", "r²SCAN+rVV10 elastic constants in VASP, 6 runs (100 to 105 atoms): 725 to 873 s each on 16 vCPUs (AMD EPYC).", "HSE06 levels in VASP, 4 runs (100 to 105 atoms): 106 to 111 s each on 16 vCPUs (AMD EPYC).", "r²SCAN optical spectrum in VASP, 4 runs (100 to 105 atoms): 376 to 596 s each on 16 vCPUs (AMD EPYC, Intel Xeon)."]}